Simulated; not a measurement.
{"fragment": "cyclo[CCHCHCHCH]", "formula": "C5H4", "face": "CoSi₂(111)", "about": "Part of a network of reactions for the thermal atomic layer deposition of CoSi2 on itself. The slab was cut from the crystal at rev-vdW-DF2's lattice (a = 5.349 Å), and is 10.7 Å thick, with its lowest 50% of atoms held and Si outermost. In rev-vdW-DF2 it had the lowest surface energy of 18 endings of 9 low-index faces that aren't polar, each in its smallest cell, at chemical potentials midway between those of the film's equilibria with its two neighbouring solids. In rev-vdW-DF2's tests of this slab with Cl, CO and an adatom, a finer k-mesh than the energies' moved an energy of adsorption by up to 0.02 eV (1.6%), a wider cell (where the site was the same) by 0.01 eV (1.2%), and more held layers by 0.09 eV (7.5%), where the percentages are of those energies' mean size.", "method": "Plane-wave PAW DFT. rev-vdW-DF2 made the structures and vibrations, from starts that learned potentials proposed, and r²SCAN+rVV10, optB88-vdW and RPBE are single points on those structures. optB88-vdW is close kin to rev-vdW-DF2, so their agreement shows little, and RPBE has no dispersion, so it binds large fragments too weakly. A star marks what is adsorbed. Each fragment is alone in its cell on a clean face, where a film that grows is crowded and rough. Energies are electronic, with no zero-point energy unless they say so. The slab is Co36Si72, with its lowest 54 atoms held, in a cell of 1.12 nm² by 27.5 Å, with a dipole correction. Its k-mesh is 2×2 shifted for structures and 3×3 shifted for energies, which are extrapolated from a Gaussian smearing of 0.2 eV. Each energy had a search for lower electronic states. rev-vdW-DF2's also tested for a magnet, and the other methods have spin only where it found one. Free molecules and solids were relaxed in rev-vdW-DF2 too, in cells and meshes of their own, and each method has one cutoff for them and the slab. Atoms count as bonded within 1.22 times the sum of their covalent radii plus 0.1 Å, and hollows of different stacking aren't told apart. Wavenumbers are with the slab held still, so by the reduced mass the stretch of a bond to one of its atoms is too low, by up to about half where that atom is much the lighter.", "search": "The learned potential PET-MAD relaxed 112 starts, which were made by docking it at random sites. It then tried 96 changes to the lowest. Another learned potential relaxed 144 more starts. DFT relaxed 5 of the proposed structures.", "known_errors": ["Against 9 binding energies of H, O and small molecules on Ru, Rh and Ir, derived from measurements, the mean absolute error was 0.33 eV (29% of the mean size) in rev-vdW-DF2, 0.49 (43%) in r²SCAN+rVV10, 0.33 (29%) in optB88-vdW and 0.29 (25%) in RPBE. In rev-vdW-DF2, all of them were too strong. RPBE's error is mostly that of NH₃ and two alkanes, which it binds too weakly or not at all. In rev-vdW-DF2, 7 differences between them of over 0.2 eV (0.61 on average) were 25% off, and 100% had the right sign. So rev-vdW-DF2 missed our pass mark (0.2 eV and 25%, with differences under 50% off and 85% right in sign). Trends between faces are barely tested. No measured case had a halogen, a precursor or a large ligand, or was on Mo or a compound.", "A random 75 early fragments were searched again, about three times as hard and from another seed. In rev-vdW-DF2 that found a state over 0.1 eV lower (3% of a mean formation energy) in 6 of them, by at most 0.8 eV. The larger ones among them had had about 50 to 65 starts on PET-MAD, where later ones have 112."], "first_starts_that_became_something_else_on_PET-MAD": {"cyclo[CCCHCHCH]* + H*": 2}, "formation_energy_eV": {"reaction": "5 CH4(g) → cyclo[CCHCHCHCH]* + 8 H2(g)", "rev-vdW-DF2": 5.64, "r²SCAN+rVV10": 6.26, "optB88-vdW": 5.64, "RPBE": 7.08, "range": "1.44 eV, 23% of their mean size (0.62 eV without RPBE)", "signs": "agree"}, "in_rev-vdW-DF2": {"bonded": "C to 1 Co and 1 Si; C to 1 Si", "bonds_to_the_slab_Å": {"C1–Si(s)": [1.9], "C1–Co(s)": [2.13], "C8–Si(s)": [2.09]}, "own_bonds_Å": {"C1–C2": 1.43, "C2–H3": 1.09, "C2–C4": 1.43, "C4–H5": 1.09, "C4–C6": 1.38, "C6–H7": 1.09, "C1–C8": 1.5, "C6–C8": 1.45, "C8–H9": 1.09}, "bader_charge_e": -1.07, "bader_charges_e": {"C1": -0.75, "C2": -0.1, "H3": 0.06, "C4": -0.03, "H5": 0.05, "C6": -0.03, "H7": 0.05, "C8": -0.4, "H9": 0.07}, "work_function_eV": {"clean": 5.15, "with_it": 4.56}, "d_band_centre_of_the_bonded_atoms_when_clean_eV": -1.26, "largest_move_of_a_slab_atom_Å": 0.16, "wavenumbers_cm-1": "70 88 180 199 252 318 571 595 746 796 808 829 847 901 978 1010 1058 1088 1160 1225 1318 1373 1458 3036 3085 3115 3133", "poses_and_their_eV_above_it_on_the_structures_mesh": [["C to 1 Co and 1 Si; C to 1 Si", 0.0], ["C to 1 Si (×2); C to 1 Co", 0.4]], "structure_Å": "C1 0.00 0.00 1.32; C2 1.07 -0.65 1.99; H3 1.25 -1.73 1.94; C4 1.73 0.24 2.88; H5 2.59 0.00 3.50; C6 1.11 1.48 2.80; H7 1.39 2.38 3.34; C8 0.06 1.42 1.80; H9 -0.87 1.98 1.96; Co(s) 0.79 0.15 -0.65; Si(s) -1.21 -0.87 0.15; Si(s) 0.70 2.38 0.05"}, "run_times": ["a search for a fragment's poses with the learned potential PET-MAD (117 atoms): 1,031 s on 16 vCPUs (AMD EPYC).", "relaxations with a learned potential, and not DFT (117 atoms): 22 s on one shared H100.", "rev-vdW-DF2 relaxation of a slab, 6 runs (108 to 117 atoms): 32 to 358 s each on 16 vCPUs (AMD EPYC).", "rev-vdW-DF2 single point on a slab, with a search for lower electronic states, 3 runs (108 to 117 atoms): 19 to 345 s each on 16 vCPUs (AMD EPYC).", "r²SCAN+rVV10 single point on a slab, with a search for lower electronic states, 2 runs (108 to 117 atoms): 115 to 191 s each on 16 vCPUs (AMD EPYC).", "optB88-vdW single point on a slab, with a search for lower electronic states, 2 runs (108 to 117 atoms): 45 to 140 s each on 16 vCPUs (AMD EPYC, Intel Xeon).", "RPBE single point on a slab, with a search for lower electronic states, 2 runs (108 to 117 atoms): 34 to 73 s each on 16 vCPUs (AMD EPYC).", "rev-vdW-DF2 force constants of an adsorbate by finite differences in the DFT code, 2 runs (117 atoms): 562 to 769 s each on 16 vCPUs (AMD EPYC)."]}